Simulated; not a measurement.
{"formula": "Li2CuPuCl8", "space_group": "P-1", "property": "relaxed structure and formation energy", "method": {"name": "r²SCAN+U+rVV10 (U = 3 eV on Cu)", "program": "dft", "known_error": "On oxides, oxysalts and halides of mono- and divalent Cu in our tests, each left out of the fit of its elements' energies, it missed measured formation enthalpies by 0.02 eV per atom on average."}, "notes": ["A learned potential took the relaxation's first steps, and DFT finished it. No distortion of lower symmetry was looked for, except any that an order of spins or orbitals brings, so the crystal may be unstable against one.", "The values with spin–orbit coupling rest on a further run, with no atom moved and the spins started along c. All the others leave it out. With Pa to Cm we haven't tested the coupling's effect on the formation energy against measurement, and it can differ much between functionals and between programs.", "The hull is built from a list of measured and predicted phases of these elements, in the same method. Most of those were relaxed by a learned potential and then loosely by DFT, which in a few left the potential's cell as it was.", "The energies of the metals with a U, and of O₂, F₂ and Cl₂, each have a shift that is fitted to measured formation enthalpies.", "The density takes Pu's mass number as 244.", "A label such as Cl1 counts that element's sites, in the structure's order.", "Our list of phases has no other structure of this formula, so none was compared.", "A partly filled 5f shell has several states in r²SCAN, and a calculation can end in one that is up to 0.1 eV per atom above the lowest, with another gap and another ranking of the magnetic orders.", "The moments on plutonium are the spins alone, without the orbital moment, which opposes the spin and is usually as large or larger. The real moments on plutonium, and their order, may be quite different, or they may vanish.", "Plutonium has no stable isotope, so this crystal is radioactive.", "Its gap is called direct or indirect in the zone of the magnetic cell, which is twice as large as the crystal's primitive cell and folds its bands. r²SCAN puts the filled 5f levels of plutonium too high and the empty ones too low, so the real gap may be much wider than r²SCAN's, as it was by 1.5 to 2 eV in our tests of three dioxides.", "r²SCAN+U+rVV10 can choose the wrong magnetic order, or give one to a crystal that really has none."], "caution": "Some of these results are doubtful; see the notes after them.", "values": {"formation_energy_eV_per_atom": -1.676, "energy_above_hull_meV_per_atom": 61, "band_gap_eV": 1.18, "gap_is_direct": false, "least_direct_gap_eV": 1.22, "density_g_per_cm3": 3.66, "volume_Å3_per_atom": 22.86, "magnetic_order": "antiferromagnetic", "kind_of_order_is_decided_in_this_method": true, "net_moment_μB_per_formula_unit": 0.0, "formation_energy_with_spin_orbit_eV_per_atom": -1.686, "band_gap_with_spin_orbit_eV": 1.14, "dimensions_of_bonding": 3, "is_polar": false, "nearest_neighbours_Å": {"Cu–Cl": 2.3, "Li–Cl": 2.45, "Pu–Cl": 2.57}, "neighbours": {"Li": "6 Cl (5 at 2.45 to 2.56 and 1 at 3.13 Å) [LiCl₆ octahedron, uneven bonds, angles 76 to 98°]", "Cu": "6 Cl (2 at 2.30, 2 at 2.35 and 2 at 2.82 Å) [CuCl₆ octahedron, uneven bonds]", "Pu": "6 Cl (4 at 2.57 and 2 at 2.65 Å) [PuCl₆ octahedron, angles 86 to 94°]", "Cl1": "1 Cu at 2.35 Å, 1 Pu at 2.65 Å and 1 Li at 3.13 Å", "Cl2": "1 Li at 2.50 Å, 1 Pu at 2.57 Å and 1 Cu at 2.82 Å", "Cl3": "1 Cu at 2.30 Å and 2 Li at 2.45 and 2.47 Å", "Cl4": "2 Li at 2.54 and 2.56 Å and 1 Pu at 2.57 Å"}, "shortest_distances_of_other_pairs_Å": {"Li–Li": 3.44, "Cu–Pu": 3.71}, "lowest_mixture_of_other_formulas": [{"formula": "PuCl4", "space_group": "C2/c", "share_of_atoms": 0.417, "formation_energy_eV_per_atom": -2.061, "structure_is_by_analogy": true}, {"formula": "LiCl", "space_group": "Fm-3m", "share_of_atoms": 0.333, "formation_energy_eV_per_atom": -2.07, "structure_is_from": "the Materials Project"}, {"formula": "CuCl2", "space_group": "C2/m", "share_of_atoms": 0.25, "formation_energy_eV_per_atom": -0.754, "structure_is_from": "the Materials Project"}], "energy_above_that_mixture_meV_per_atom": 61}, "structure": {"cell": {"a": 5.955, "b": 6.261, "c": 7.429, "alpha": 87.39, "beta": 88.36, "gamma": 82.53}, "sites": [["Li", "2i", 0.4814, 0.4779, 0.2313], ["Cu", "1a", 0, 0, 0], ["Pu", "1b", 0, 0, 0.5], ["Cl", "2i", 0.2091, 0.1545, 0.7666], ["Cl", "2i", 0.2552, 0.1676, 0.2619], ["Cl", "2i", 0.2557, 0.6908, 0.0005], ["Cl", "2i", 0.2624, 0.6398, 0.5056]], "relaxed_in": "r²SCAN+U+rVV10 (U = 3 eV on Cu)", "before_relaxation": {"source": "a calculated one from the Alexandria database", "space_group": "P-1", "cell": {"a": 6.462, "b": 6.509, "c": 7.623, "alpha": 85.46, "beta": 86.01, "gamma": 76.66}, "sites": [["Li", "2i", 0.4539, 0.4402, 0.2319], ["Cu", "1a", 0, 0, 0], ["Pu", "1b", 0, 0, 0.5], ["Cl", "2i", 0.1726, 0.1362, 0.7567], ["Cl", "2i", 0.2493, 0.1534, 0.2734], ["Cl", "2i", 0.2694, 0.6911, 0.0028], ["Cl", "2i", 0.2698, 0.641, 0.5195]]}}, "notes_on_the_results": {"notes": ["Through its 6 Cl, Li shares edges with 2 Li, and corners with 4 Cu and 4 Pu. Through its 6 Cl, Cu shares edges with 2 Pu, and corners with 8 Li. Through its 6 Cl, Pu shares edges with 2 Cu, and corners with 8 Li.", "The formation energy is relative to bcc Li, Cu's fitted energy, distorted δ-Pu (not its usual form, antiferromagnetic in r²SCAN+rVV10, unlike the real metal) and Cl₂'s fitted energy.", "Occupations of the d shells' natural orbitals, out of 1 for each spin, with U = 3 eV on Cu: Cu, majority 1.00 × 3, 0.99 × 2 and minority 1.00 × 2, 0.99 × 2, 0.45.", "The electrons with a U may settle in several states, and this is the lowest that a search found in this cell."]}, "run_times": {"relaxation_and_ground_state": ["The learned potential PET-OMat, first guess at the structure, which DFT may not use (12 atoms): 8 s on 4 vCPUs (Intel Xeon).", "r²SCAN+U+rVV10 single point, 26 runs (spin-polarised): from 21 s (12 atoms, 30 k-points, light settings) to 6.0 min (12 atoms, 144 k-points) on 16 vCPUs (Intel Xeon), summing to 44 min.", "r²SCAN+U+rVV10 single point, 5 runs (12 atoms, 24 k-points, spin-polarised, light settings): 47 s to 2.5 min each on 4 vCPUs (Intel Xeon), summing to 7.7 min.", "r²SCAN+U+rVV10 search for the lowest filling of the orbitals, 2 runs (spin-polarised, light settings): 1.9 min (12 atoms, 8 k-points) and 3.2 min (24 atoms, 4 k-points) on 4 vCPUs (Intel Xeon).", "r²SCAN+U+rVV10 relaxation, 2 runs (12 atoms, 36 k-points, spin-polarised): 68 s (2 steps) and 4.9 min (13 steps) on 16 vCPUs (Intel Xeon).", "r²SCAN+U+rVV10 single point with band energies, 3 runs (24 atoms, spin-polarised): from 87 s (18 k-points, bands at 12 k-points) to 5.7 min (72 k-points, bands at 104 k-points) on 16 vCPUs (Intel Xeon), summing to 10 min.", "r²SCAN+U+rVV10+SOC single point with band energies (24 atoms, 18 k-points, bands at 12 k-points): 28 min on 16 vCPUs (Intel Xeon).", "Together these used 24 vCPU-hours."]}}